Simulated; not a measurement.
{"material": "amorphous SiO₂/largely crystalline HfO₂ with an oxide layer of 50% Mg and 50% Y", "family": "dipole layers between amorphous silica and largely crystalline hafnia", "design": {"dopant": "Mg", "codopant": "Y", "share": 50}, "added_cations_1e14_per_cm2": {"Mg": 3.63, "Y": 3.63}, "method": "Learned potentials made this structure. NEP89 quenched the two films, and PET-MAD relaxed them, and then, with every mass set to 25 u, melted the middle of the stack at 5000 K, held it at 3200 K for 4.5 ps, cooled it to 1400 K in 9 ps and then to 100 K, and relaxed it. r²SCAN at 500 eV (PAW, Γ point, dipole correction) then relaxed it for up to 12 steps, towards 0.12 eV/Å. Atoms tagged 0 stayed where the potentials put them, and those tagged 2 moved as one body. The undoped stacks' and crystalline oxides' values were calculated beforehand in the DFT code, with the same PAW files. A threshold shift is the vacuum step of a blank, which is the same stack with a layer of HfO₂, less this stack's.", "check_against_measurements": "This method missed its check: for six elements, differences between mean shifts were 0.32 V off, where 0.25 was allowed and predicting no change gives 0.44. That supports a large change's direction, and not its size. The other quantities are unchecked. Measured with Y alone, in other stacks: −0.14 V for 0.1 nm of its oxide, and −0.22 V for 0.7 nm (Zheng et al., IEEE Transactions on Electron Devices, 2022).", "limits": "There is no silicon channel, gate metal or fixed charge, and the layer was put at the interface by hand. The potentials have no explicit long-range electrostatics. PET-MAD's energies favour large dipoles more than r²SCAN's do, so it probably exaggerates differences between layers. The slab's free faces can set its gap. The melt's height is fixed by an assumed volume for each oxide, which the added thickness mostly repeats.", "note": "This is one small glass. Its step scatters from glass to glass by 0.6 to 1.2 V, depending on the layer, so only the mean of many is a prediction. A state's shares are as the DFT code divides it among the atoms, and another division would give other shares.", "zero_of_the_shifts": "The blank only adds HfO₂ to HfO₂, which should shift nothing, yet its vacuum step lies 0.26 ± 0.05 V from that of the stack with no layer, for an unknown cause. So the zero of these shifts is unsure by about that much, and those from the blank were mostly more negative than the measured ones.", "threshold_shift_of_all_cells_V": {"mean": -0.422, "standard_error": 0.072, "cells": 128, "mean_from_the_stack_with_no_layer": -0.158}, "r2SCAN": {"vacuum_step_hafnia_less_silica_eV": -1.999, "slab_gap_eV": 3.823, "highest_filled_state_shares": {"Si": 0.03, "O": 0.95, "Hf": 0.0, "Mg": 0.01, "Y": 0.0}, "lowest_empty_state_shares": {"Si": 0.0, "O": 0.4, "Hf": 0.6, "Mg": 0.0, "Y": 0.0}, "threshold_shift_V": 0.373, "largest_force_left_eV_per_angstrom": 0.528, "dopants": {"Mg": {"effective_coordination_number": 3.91, "oxygen_bond_angstrom": 1.993, "share_of_its_oxygens_on_Si": 0.33, "share_of_its_oxygens_on_Hf": 0.53}, "Y": {"effective_coordination_number": 5.21, "oxygen_bond_angstrom": 2.311, "share_of_its_oxygens_on_Si": 0.35, "share_of_its_oxygens_on_Hf": 0.53}}, "Si_O_Si_bridges": 43, "oxygens_on_one_Si": 10, "O_O_bonds": 0}, "structure_from_the_learned_potentials": {"cell_angstrom": [10.5, 10.5, 29.0], "elements": "Si Si O O Si O O Si O Si Si Si O O O O Si Si O O O O Si O O O O O Si O Si O O O O O Si O Si O Si O O O O O O O O O Si O Si Si Si Si O Si O O O O O Si Si O O O O O O Si O O O O O O Hf O O O O O Hf O O Hf O Hf O O Hf O O O Hf Hf O Hf Hf O O Hf O O O O Hf Hf O Hf Hf Hf O O O O Hf O O O O O O O Hf O Hf Hf O O Hf O O O O Hf Hf Hf O Hf O O O Mg O O Mg Y Mg Y O O O O O Mg O O Y Y", "tags": "100111101110010111010010101001011010100111000111111010001110000100111010112212212112222221111121121222211212222121211112221111112122212121211122111111111111111111", "positions_angstrom": [[3.644, 4.772, 13.882], [10.06, 7.42, 6.456], [2.42, 7.739, 7.594], [3.645, 8.197, 9.941], [2.182, 0.563, 14.975], [0.488, 3.477, 9.496], [6.11, 5.564, 10.411], [6.4, 3.985, 7.002], [5.577, 10.252, 10.775], [2.487, 1.539, 12.06], [8.159, 2.343, 11.64], [7.18, 6.887, 6.149], [9.618, 8.591, 7.507], [6.058, 10.334, 13.474], [2.889, 2.609, 8.518], [0.569, 9.338, 9.855], [0.471, 3.574, 11.099], [7.393, 4.728, 9.785], [6.654, 5.325, 6.059], [0.24, 5.088, 11.56], [2.307, 5.9, 5.798], [6.117, 7.909, 5.419], [4.765, 5.167, 11.227], [0.992, 3.598, 6.992], [4.048, 4.175, 10.183], [8.722, 7.001, 5.59], [9.739, 7.542, 11.362], [6.251, 1.048, 8.566], [8.091, 9.01, 7.872], [4.75, 4.405, 12.677], [3.432, 8.661, 8.444], [2.116, 0.584, 10.818], [1.824, 1.475, 13.596], [0.709, 1.144, 8.44], [4.023, 6.1, 14.777], [4.889, 4.062, 7.572], [9.354, 5.991, 11.543], [2.571, 5.163, 8.273], [4.986, 8.916, 6.044], [1.731, 7.982, 11.8], [1.512, 0.057, 9.375], [10.396, 9.832, 12.428], [0.806, 8.001, 5.552], [0.138, 6.085, 7.216], [6.625, 2.439, 6.421], [7.87, 0.954, 10.878], [7.402, 3.39, 10.671], [6.549, 3.954, 15.275], [1.536, 9.588, 14.863], [8.68, 5.618, 10.091], [3.285, 7.908, 11.47], [2.778, 10.134, 8.437], [0.317, 8.737, 11.375], [1.266, 2.675, 8.327], [3.678, 4.028, 8.638], [6.469, 0.862, 6.941], [3.89, 6.443, 11.696], [4.996, 10.28, 12.284], [7.548, 2.461, 13.124], [7.447, 4.266, 8.201], [7.717, 10.283, 6.885], [4.834, 8.659, 7.65], [3.55, 8.438, 5.357], [6.843, 0.223, 9.877], [1.484, 5.181, 7.047], [7.299, 7.582, 7.635], [1.906, 2.98, 11.62], [7.716, 9.46, 9.361], [5.708, 8.304, 16.283], [5.354, 0.035, 6.016], [4.032, 8.97, 12.473], [2.321, 7.546, 5.979], [2.933, 9.251, 17.743], [8.461, 5.673, 12.824], [3.727, 4.369, 23.592], [6.172, 7.863, 23.639], [7.847, 0.905, 19.958], [6.492, 6.111, 21.827], [7.609, 0.863, 22.107], [8.028, 2.589, 17.978], [3.771, 6.108, 21.631], [2.728, 4.364, 20.029], [2.634, 7.84, 19.953], [9.026, 9.611, 21.63], [7.61, 4.362, 22.113], [8.98, 7.863, 23.588], [3.726, 0.864, 23.582], [2.361, 7.86, 22.109], [6.168, 0.859, 23.632], [1.752, 4.433, 18.215], [2.602, 0.762, 19.875], [0.45, 5.912, 18.608], [9.187, 9.692, 19.456], [8.508, 6.691, 17.599], [8.974, 0.865, 23.584], [5.194, 7.974, 19.297], [1.306, 7.979, 18.288], [10.274, 6.111, 23.216], [10.376, 0.87, 19.744], [2.361, 4.362, 22.113], [5.026, 9.609, 23.211], [6.491, 2.613, 21.825], [1.246, 9.612, 21.829], [1.085, 3.493, 14.805], [8.79, 8.398, 15.064], [6.171, 4.358, 23.643], [0.294, 9.756, 17.975], [9.02, 2.616, 21.631], [5.023, 6.11, 23.219], [2.358, 0.863, 22.112], [3.77, 2.619, 21.633], [9.197, 6.34, 19.519], [7.612, 7.861, 22.113], [4.172, 2.55, 19.482], [1.242, 6.11, 21.822], [0.312, 2.934, 18.448], [9.824, 4.34, 14.899], [7.82, 7.834, 19.934], [9.183, 2.513, 19.573], [8.978, 4.369, 23.589], [3.774, 9.609, 21.627], [1.241, 2.612, 21.822], [5.126, 0.636, 19.175], [7.707, 9.665, 18.013], [5.288, 4.231, 19.966], [3.326, 5.809, 17.919], [1.303, 1.107, 18.251], [6.001, 5.837, 18.094], [10.273, 9.61, 23.218], [4.371, 5.99, 19.583], [0.922, 7.859, 23.639], [0.917, 0.863, 23.64], [5.023, 2.612, 23.218], [2.809, 2.592, 18.05], [0.921, 4.359, 23.639], [8.295, 4.447, 19.892], [3.73, 7.862, 23.581], [3.906, 9.52, 19.502], [10.272, 2.612, 23.216], [6.732, 7.782, 17.91], [6.658, 0.732, 15.968], [6.719, 1.082, 17.877], [6.497, 9.61, 21.819], [9.02, 6.113, 21.631], [10.34, 8.031, 19.756], [8.03, 4.197, 14.012], [3.864, 3.438, 14.863], [3.736, 0.257, 15.224], [6.796, 4.111, 18.621], [4.932, 4.749, 16.367], [10.197, 9.412, 14.229], [9.777, 6.559, 15.75], [9.77, 2.645, 11.716], [5.457, 2.82, 17.844], [1.603, 4.537, 16.282], [1.332, 1.515, 16.04], [4.081, 1.208, 12.392], [6.963, 9.425, 15.093], [2.058, 4.718, 13.587], [1.209, 7.42, 16.38], [3.372, 8.396, 15.627], [5.679, 1.996, 14.442]]}, "structure_after_r2SCAN": {"cell_angstrom": [10.5, 10.5, 29.0], "elements": "Si Si O O Si O O Si O Si Si Si O O O O Si Si O O O O Si O O O O O Si O Si O O O O O Si O Si O Si O O O O O O O O O Si O Si Si Si Si O Si O O O O O Si Si O O O O O O Si O O O O O O Hf O O O O O Hf O O Hf O Hf O O Hf O O O Hf Hf O Hf Hf O O Hf O O O O Hf Hf O Hf Hf Hf O O O O Hf O O O O O O O Hf O Hf Hf O O Hf O O O O Hf Hf Hf O Hf O O O Mg O O Mg Y Mg Y O O O O O Mg O O Y Y", "tags": "100111101110010111010010101001011010100111000111111010001110000100111010112212212112222221111121121222211212222121211112221111112122212121211122111111111111111111", "positions_angstrom": [[4.042, 4.968, 13.864], [10.06, 7.42, 6.456], [2.42, 7.739, 7.594], [3.66, 8.253, 9.955], [2.627, 0.756, 14.932], [0.522, 3.492, 9.499], [6.211, 5.634, 10.322], [6.4, 3.985, 7.002], [5.707, 10.242, 10.793], [2.659, 1.634, 11.979], [8.275, 2.384, 11.587], [7.18, 6.887, 6.149], [9.618, 8.591, 7.507], [6.223, 10.348, 13.485], [2.889, 2.609, 8.518], [0.641, 9.367, 9.896], [0.565, 3.63, 11.094], [7.503, 4.802, 9.741], [6.654, 5.325, 6.059], [0.355, 5.163, 11.508], [2.307, 5.9, 5.798], [6.117, 7.909, 5.419], [4.891, 5.238, 11.16], [0.992, 3.598, 6.992], [4.109, 4.234, 10.166], [8.722, 7.001, 5.59], [9.845, 7.613, 11.358], [6.251, 1.048, 8.566], [8.091, 9.01, 7.872], [5.031, 4.494, 12.611], [3.432, 8.661, 8.444], [2.177, 0.676, 10.786], [2.115, 1.608, 13.573], [0.709, 1.144, 8.44], [4.454, 6.434, 14.515], [4.889, 4.062, 7.572], [9.458, 6.058, 11.437], [2.571, 5.163, 8.273], [4.986, 8.916, 6.044], [1.841, 8.048, 11.889], [1.544, 0.091, 9.378], [10.533, 9.905, 12.468], [0.806, 8.001, 5.552], [0.138, 6.085, 7.216], [6.625, 2.439, 6.421], [7.98, 1.029, 10.776], [7.562, 3.494, 10.671], [7.16, 4.037, 15.247], [2.046, 9.764, 14.792], [8.803, 5.704, 9.969], [3.391, 7.968, 11.501], [2.778, 10.134, 8.437], [0.427, 8.794, 11.42], [1.266, 2.675, 8.327], [3.678, 4.028, 8.638], [6.469, 0.862, 6.941], [4.028, 6.509, 11.681], [5.15, 10.346, 12.302], [7.688, 2.46, 13.077], [7.447, 4.266, 8.201], [7.717, 10.283, 6.885], [4.834, 8.659, 7.65], [3.55, 8.438, 5.357], [6.915, 0.249, 9.855], [1.484, 5.181, 7.047], [7.299, 7.582, 7.635], [2.014, 3.075, 11.618], [7.77, 9.47, 9.364], [6.462, 8.04, 16.108], [5.354, 0.035, 6.016], [4.151, 9.038, 12.513], [2.321, 7.546, 5.979], [3.789, 9.288, 17.567], [8.518, 5.689, 12.656], [4.66, 4.403, 23.404], [7.105, 7.898, 23.451], [8.72, 0.93, 19.776], [7.425, 6.146, 21.639], [8.542, 0.898, 21.919], [8.942, 2.566, 17.742], [4.704, 6.143, 21.443], [3.639, 4.428, 19.812], [3.529, 7.87, 19.771], [9.959, 9.645, 21.442], [8.542, 4.397, 21.925], [9.913, 7.898, 23.4], [4.659, 0.899, 23.394], [3.293, 7.895, 21.921], [7.1, 0.893, 23.444], [2.66, 4.484, 17.954], [3.497, 0.808, 19.707], [1.439, 5.988, 18.581], [10.069, 9.739, 19.281], [9.401, 6.633, 17.468], [9.906, 0.9, 23.396], [6.09, 8.011, 19.105], [2.164, 8.052, 18.162], [11.207, 6.146, 23.028], [11.229, 0.918, 19.616], [3.293, 4.397, 21.925], [5.958, 9.644, 23.023], [7.424, 2.648, 21.637], [2.179, 9.646, 21.641], [1.456, 3.56, 14.711], [9.418, 8.309, 15.065], [7.104, 4.393, 23.455], [1.152, 9.824, 17.836], [9.952, 2.651, 21.443], [5.956, 6.144, 23.031], [3.29, 0.898, 21.924], [4.703, 2.654, 21.445], [10.126, 6.35, 19.362], [8.545, 7.895, 21.925], [5.042, 2.585, 19.256], [2.174, 6.145, 21.634], [1.232, 3.05, 18.477], [10.245, 4.389, 14.585], [8.723, 7.847, 19.746], [10.032, 2.574, 19.387], [9.911, 4.403, 23.401], [4.706, 9.643, 21.439], [2.173, 2.646, 21.634], [6.017, 0.63, 19.053], [8.591, 9.669, 17.826], [6.185, 4.258, 19.76], [4.253, 5.77, 17.647], [2.136, 1.193, 18.167], [6.903, 5.888, 17.943], [11.206, 9.645, 23.03], [5.266, 5.964, 19.384], [1.855, 7.894, 23.451], [1.849, 0.898, 23.452], [5.955, 2.646, 23.03], [3.648, 2.627, 17.83], [1.854, 4.394, 23.451], [9.136, 4.474, 19.698], [4.662, 7.897, 23.393], [4.799, 9.543, 19.314], [11.204, 2.646, 23.028], [7.646, 7.816, 17.751], [7.278, 0.639, 15.873], [7.573, 1.086, 17.751], [7.429, 9.644, 21.631], [9.952, 6.148, 21.442], [11.209, 8.093, 19.609], [8.434, 4.196, 13.83], [4.424, 3.857, 15.02], [4.19, 0.579, 15.16], [7.653, 4.123, 18.332], [5.832, 5.459, 16.004], [10.698, 9.486, 14.287], [10.592, 6.492, 15.632], [9.884, 2.696, 11.728], [6.338, 2.746, 17.697], [1.7, 4.723, 16.216], [1.811, 1.692, 16.014], [4.235, 1.259, 12.285], [7.479, 9.37, 14.896], [2.464, 4.82, 13.582], [2.06, 7.501, 16.241], [3.899, 8.534, 15.353], [6.094, 2.114, 14.659]]}, "run_times": ["melt and quench of 2 cells with the learned potential PET-MAD, 64 runs (162 atoms): 3,751 to 5,517 s each on 4 vCPUs (AMD EPYC).", "r²SCAN relaxation, 128 runs (162 atoms): 134 to 1,151 s each on 16 vCPUs (AMD EPYC, Intel Xeon).", "HSE06 single point, 4 runs (162 atoms): 426 to 586 s each on 16 vCPUs (AMD EPYC)."]}